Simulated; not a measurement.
{"series": "A molecule breaks one of a surface atom's bonds (the proton's relay: H₂O; the surface: Ge(110), with one H on each top Ge atom; the site: 1; the bond: to H; the atom's end groups: H; the atom's bonds to the solid: 3)", "what_changes": "the etchant", "about": "These values are gathered from the members' own records, and the series may have further members that aren't given here. A pair of members is compared in the methods that have both. The methods disagree on it if two put it in opposite orders, each by more than any stated margin, and it's otherwise too close to tell if one is within that margin. Signs are counted likewise. A percentage is null where the mean size is within the margin. Agreement between methods doesn't show that they're right.", "quantities": [{"quantity": "the barrier from the lowest earlier minimum on the surface to the saddle, in eV", "methods_and_checks": ["Plane-wave PAW DFT on slabs in VASP 6.6.1, with no zero-point terms. A learned potential proposed the structures, r²SCAN+rVV10 converged them, and any other method is a single point on those. Where 17 saddles from the same search were set against experiments, mostly for small molecules on silicon and metals, r²SCAN+rVV10's energy from the gas was off by 0.38 eV on average (70% of their mean size), and too low in 16. Against seven measured activation energies of eliminations from silanes, halodisilanes and germanes in the gas, r²SCAN+rVV10 with zero-point terms was off by 0.18 eV on average (8%), and missed our mark on the changes between like reactions (0.28 eV off, or about 100% of their mean size). On those molecules ωB97M-V (7%) and CCSD(T) (5%) met our marks. The highest step of one atom's removal didn't predict the measured activation energies of eight whole etches of Si and SiO₂, and missed our mark. Three of those, all by halogens or their atoms, had a stage for which no path to a stable product was found, and the other five were off by 0.8 eV on average (about 80%). These checks, and any counts of repeated searches, are from calculations in our DFT code, another code. The quickest 26 of 28 steps that were searched afresh in both codes had the same sort of outcome, though in one a search found only a part of the path. Their r²SCAN+rVV10 barriers and other energies differed by a mean 0.018 eV (under 2%), and by at most 0.05 eV but for two reaction energies (0.13 and 0.28 eV), whose searches probably found different products. The other 2 weren't compared. RPBE has no dispersion term, so can put a state that dispersion binds, as it does a large adsorbed molecule, far too high. The methods' agreement is therefore also counted without it. A value “on a cluster” is a hybrid's on the slab, corrected to the named method on a cluster that is cut from it, and so isn't independent of that hybrid's."], "members": [{"member": "HF", "r²SCAN+rVV10": 1.42, "CCSD(T) on a cluster": 2.03, "HSE06-D3(BJ)": 1.69, "rev-vdW-DF2": 1.35, "RPBE": 1.75, "ωB97M-V on a cluster": 1.83}, {"member": "H₂O", "r²SCAN+rVV10": 1.61, "CCSD(T) on a cluster": 2.18, "HSE06-D3(BJ)": 1.8, "rev-vdW-DF2": 1.52, "RPBE": 1.87, "ωB97M-V on a cluster": 2.03}], "agreement": {"margin": 0.03, "all methods but CCSD(T) on a cluster and RPBE and ωB97M-V on a cluster": {"on_each_member's_sign": {"agree": 2, "disagree": 0}, "on_each_pair's_order": {"agree": 1, "disagree": 0}}, "all methods": {"on_each_member's_sign": {"agree": 2, "disagree": 0}, "on_each_pair's_order": {"agree": 1, "disagree": 0}}, "HSE06-D3(BJ) against r²SCAN+rVV10": {"on_each_member's_sign": {"agree": 2, "disagree": 0}, "on_each_pair's_order": {"agree": 1, "disagree": 0}, "mean_difference": 0.23, "mean_absolute_difference_as_percent_of_the_mean_size": 15.2, "mean_absolute_difference_in_changes_between_members_as_percent_of_their_mean_size": 42.1}, "rev-vdW-DF2 against r²SCAN+rVV10": {"on_each_member's_sign": {"agree": 2, "disagree": 0}, "on_each_pair's_order": {"agree": 1, "disagree": 0}, "mean_difference": -0.08, "mean_absolute_difference_as_percent_of_the_mean_size": 5.3, "mean_absolute_difference_in_changes_between_members_as_percent_of_their_mean_size": 10.5}, "CCSD(T) on a cluster against r²SCAN+rVV10": {"on_each_member's_sign": {"agree": 2, "disagree": 0}, "on_each_pair's_order": {"agree": 1, "disagree": 0}, "mean_difference": 0.59, "mean_absolute_difference_as_percent_of_the_mean_size": 38.9, "mean_absolute_difference_in_changes_between_members_as_percent_of_their_mean_size": 21.1}, "RPBE against r²SCAN+rVV10": {"on_each_member's_sign": {"agree": 2, "disagree": 0}, "on_each_pair's_order": {"agree": 1, "disagree": 0}, "mean_difference": 0.295, "mean_absolute_difference_as_percent_of_the_mean_size": 19.5, "mean_absolute_difference_in_changes_between_members_as_percent_of_their_mean_size": 36.8}, "ωB97M-V on a cluster against r²SCAN+rVV10": {"on_each_member's_sign": {"agree": 2, "disagree": 0}, "on_each_pair's_order": {"agree": 1, "disagree": 0}, "mean_difference": 0.415, "mean_absolute_difference_as_percent_of_the_mean_size": 27.4, "mean_absolute_difference_in_changes_between_members_as_percent_of_their_mean_size": 5.3}}}, {"quantity": "the largest rise on the whole way from the reactants to the products, any desorption included, in eV", "methods_and_checks": ["Plane-wave PAW DFT on slabs in VASP 6.6.1, with no zero-point terms. A learned potential proposed the structures, r²SCAN+rVV10 converged them, and any other method is a single point on those. Where 17 saddles from the same search were set against experiments, mostly for small molecules on silicon and metals, r²SCAN+rVV10's energy from the gas was off by 0.38 eV on average (70% of their mean size), and too low in 16. Against seven measured activation energies of eliminations from silanes, halodisilanes and germanes in the gas, r²SCAN+rVV10 with zero-point terms was off by 0.18 eV on average (8%), and missed our mark on the changes between like reactions (0.28 eV off, or about 100% of their mean size). On those molecules ωB97M-V (7%) and CCSD(T) (5%) met our marks. The highest step of one atom's removal didn't predict the measured activation energies of eight whole etches of Si and SiO₂, and missed our mark. Three of those, all by halogens or their atoms, had a stage for which no path to a stable product was found, and the other five were off by 0.8 eV on average (about 80%). These checks, and any counts of repeated searches, are from calculations in our DFT code, another code. The quickest 26 of 28 steps that were searched afresh in both codes had the same sort of outcome, though in one a search found only a part of the path. Their r²SCAN+rVV10 barriers and other energies differed by a mean 0.018 eV (under 2%), and by at most 0.05 eV but for two reaction energies (0.13 and 0.28 eV), whose searches probably found different products. The other 2 weren't compared. RPBE has no dispersion term, so can put a state that dispersion binds, as it does a large adsorbed molecule, far too high. The methods' agreement is therefore also counted without it. A value “on a cluster” is a hybrid's on the slab, corrected to the named method on a cluster that is cut from it, and so isn't independent of that hybrid's."], "members": [{"member": "HF", "r²SCAN+rVV10": 1.42, "CCSD(T) on a cluster": 2.03, "HSE06-D3(BJ)": 1.69, "rev-vdW-DF2": 1.35, "RPBE": 1.75, "ωB97M-V on a cluster": 1.83}, {"member": "H₂O", "r²SCAN+rVV10": 1.61, "CCSD(T) on a cluster": 2.18, "HSE06-D3(BJ)": 1.8, "rev-vdW-DF2": 1.52, "RPBE": 1.87, "ωB97M-V on a cluster": 2.03}], "agreement": {"margin": 0.03, "all methods but CCSD(T) on a cluster and RPBE and ωB97M-V on a cluster": {"on_each_member's_sign": {"agree": 2, "disagree": 0}, "on_each_pair's_order": {"agree": 1, "disagree": 0}}, "all methods": {"on_each_member's_sign": {"agree": 2, "disagree": 0}, "on_each_pair's_order": {"agree": 1, "disagree": 0}}, "HSE06-D3(BJ) against r²SCAN+rVV10": {"on_each_member's_sign": {"agree": 2, "disagree": 0}, "on_each_pair's_order": {"agree": 1, "disagree": 0}, "mean_difference": 0.23, "mean_absolute_difference_as_percent_of_the_mean_size": 15.2, "mean_absolute_difference_in_changes_between_members_as_percent_of_their_mean_size": 42.1}, "rev-vdW-DF2 against r²SCAN+rVV10": {"on_each_member's_sign": {"agree": 2, "disagree": 0}, "on_each_pair's_order": {"agree": 1, "disagree": 0}, "mean_difference": -0.08, "mean_absolute_difference_as_percent_of_the_mean_size": 5.3, "mean_absolute_difference_in_changes_between_members_as_percent_of_their_mean_size": 10.5}, "CCSD(T) on a cluster against r²SCAN+rVV10": {"on_each_member's_sign": {"agree": 2, "disagree": 0}, "on_each_pair's_order": {"agree": 1, "disagree": 0}, "mean_difference": 0.59, "mean_absolute_difference_as_percent_of_the_mean_size": 38.9, "mean_absolute_difference_in_changes_between_members_as_percent_of_their_mean_size": 21.1}, "RPBE against r²SCAN+rVV10": {"on_each_member's_sign": {"agree": 2, "disagree": 0}, "on_each_pair's_order": {"agree": 1, "disagree": 0}, "mean_difference": 0.295, "mean_absolute_difference_as_percent_of_the_mean_size": 19.5, "mean_absolute_difference_in_changes_between_members_as_percent_of_their_mean_size": 36.8}, "ωB97M-V on a cluster against r²SCAN+rVV10": {"on_each_member's_sign": {"agree": 2, "disagree": 0}, "on_each_pair's_order": {"agree": 1, "disagree": 0}, "mean_difference": 0.415, "mean_absolute_difference_as_percent_of_the_mean_size": 27.4, "mean_absolute_difference_in_changes_between_members_as_percent_of_their_mean_size": 5.3}}}, {"quantity": "the saddle's energy from the gas, in eV", "methods_and_checks": ["Plane-wave PAW DFT on slabs in VASP 6.6.1, with no zero-point terms. A learned potential proposed the structures, r²SCAN+rVV10 converged them, and any other method is a single point on those. Where 17 saddles from the same search were set against experiments, mostly for small molecules on silicon and metals, r²SCAN+rVV10's energy from the gas was off by 0.38 eV on average (70% of their mean size), and too low in 16. Against seven measured activation energies of eliminations from silanes, halodisilanes and germanes in the gas, r²SCAN+rVV10 with zero-point terms was off by 0.18 eV on average (8%), and missed our mark on the changes between like reactions (0.28 eV off, or about 100% of their mean size). On those molecules ωB97M-V (7%) and CCSD(T) (5%) met our marks. The highest step of one atom's removal didn't predict the measured activation energies of eight whole etches of Si and SiO₂, and missed our mark. Three of those, all by halogens or their atoms, had a stage for which no path to a stable product was found, and the other five were off by 0.8 eV on average (about 80%). These checks, and any counts of repeated searches, are from calculations in our DFT code, another code. The quickest 26 of 28 steps that were searched afresh in both codes had the same sort of outcome, though in one a search found only a part of the path. Their r²SCAN+rVV10 barriers and other energies differed by a mean 0.018 eV (under 2%), and by at most 0.05 eV but for two reaction energies (0.13 and 0.28 eV), whose searches probably found different products. The other 2 weren't compared. RPBE has no dispersion term, so can put a state that dispersion binds, as it does a large adsorbed molecule, far too high. The methods' agreement is therefore also counted without it. A value “on a cluster” is a hybrid's on the slab, corrected to the named method on a cluster that is cut from it, and so isn't independent of that hybrid's."], "members": [{"member": "HF", "r²SCAN+rVV10": 0.73, "CCSD(T) on a cluster": 1.44, "HSE06-D3(BJ)": 1.04, "rev-vdW-DF2": 0.72, "RPBE": 1.49, "ωB97M-V on a cluster": 1.21}, {"member": "H₂O", "r²SCAN+rVV10": 1.08, "CCSD(T) on a cluster": 1.74, "HSE06-D3(BJ)": 1.31, "rev-vdW-DF2": 1.01, "RPBE": 1.74, "ωB97M-V on a cluster": 1.57}], "agreement": {"margin": 0.03, "all methods but CCSD(T) on a cluster and RPBE and ωB97M-V on a cluster": {"on_each_member's_sign": {"agree": 2, "disagree": 0}, "on_each_pair's_order": {"agree": 1, "disagree": 0}}, "all methods": {"on_each_member's_sign": {"agree": 2, "disagree": 0}, "on_each_pair's_order": {"agree": 1, "disagree": 0}}, "HSE06-D3(BJ) against r²SCAN+rVV10": {"on_each_member's_sign": {"agree": 2, "disagree": 0}, "on_each_pair's_order": {"agree": 1, "disagree": 0}, "mean_difference": 0.27, "mean_absolute_difference_as_percent_of_the_mean_size": 29.8, "mean_absolute_difference_in_changes_between_members_as_percent_of_their_mean_size": 22.9}, "rev-vdW-DF2 against r²SCAN+rVV10": {"on_each_member's_sign": {"agree": 2, "disagree": 0}, "on_each_pair's_order": {"agree": 1, "disagree": 0}, "mean_difference": -0.04, "mean_absolute_difference_as_percent_of_the_mean_size": 4.4, "mean_absolute_difference_in_changes_between_members_as_percent_of_their_mean_size": 17.1}, "CCSD(T) on a cluster against r²SCAN+rVV10": {"on_each_member's_sign": {"agree": 2, "disagree": 0}, "on_each_pair's_order": {"agree": 1, "disagree": 0}, "mean_difference": 0.685, "mean_absolute_difference_as_percent_of_the_mean_size": 75.7, "mean_absolute_difference_in_changes_between_members_as_percent_of_their_mean_size": 14.3}, "RPBE against r²SCAN+rVV10": {"on_each_member's_sign": {"agree": 2, "disagree": 0}, "on_each_pair's_order": {"agree": 1, "disagree": 0}, "mean_difference": 0.71, "mean_absolute_difference_as_percent_of_the_mean_size": 78.5, "mean_absolute_difference_in_changes_between_members_as_percent_of_their_mean_size": 28.6}, "ωB97M-V on a cluster against r²SCAN+rVV10": {"on_each_member's_sign": {"agree": 2, "disagree": 0}, "on_each_pair's_order": {"agree": 1, "disagree": 0}, "mean_difference": 0.485, "mean_absolute_difference_as_percent_of_the_mean_size": 53.6, "mean_absolute_difference_in_changes_between_members_as_percent_of_their_mean_size": 2.9}}}, {"quantity": "the adsorption energy, in eV", "methods_and_checks": ["Plane-wave PAW DFT on slabs in VASP 6.6.1, with no zero-point terms. A learned potential proposed the structures, r²SCAN+rVV10 converged them, and any other method is a single point on those. Where 17 saddles from the same search were set against experiments, mostly for small molecules on silicon and metals, r²SCAN+rVV10's energy from the gas was off by 0.38 eV on average (70% of their mean size), and too low in 16. Against seven measured activation energies of eliminations from silanes, halodisilanes and germanes in the gas, r²SCAN+rVV10 with zero-point terms was off by 0.18 eV on average (8%), and missed our mark on the changes between like reactions (0.28 eV off, or about 100% of their mean size). On those molecules ωB97M-V (7%) and CCSD(T) (5%) met our marks. The highest step of one atom's removal didn't predict the measured activation energies of eight whole etches of Si and SiO₂, and missed our mark. Three of those, all by halogens or their atoms, had a stage for which no path to a stable product was found, and the other five were off by 0.8 eV on average (about 80%). These checks, and any counts of repeated searches, are from calculations in our DFT code, another code. The quickest 26 of 28 steps that were searched afresh in both codes had the same sort of outcome, though in one a search found only a part of the path. Their r²SCAN+rVV10 barriers and other energies differed by a mean 0.018 eV (under 2%), and by at most 0.05 eV but for two reaction energies (0.13 and 0.28 eV), whose searches probably found different products. The other 2 weren't compared. RPBE has no dispersion term, so can put a state that dispersion binds, as it does a large adsorbed molecule, far too high. The methods' agreement is therefore also counted without it. A value “on a cluster” is a hybrid's on the slab, corrected to the named method on a cluster that is cut from it, and so isn't independent of that hybrid's."], "members": [{"member": "HF", "r²SCAN+rVV10": -0.69, "CCSD(T) on a cluster": -0.58, "HSE06-D3(BJ)": -0.65, "rev-vdW-DF2": -0.63, "RPBE": -0.26, "ωB97M-V on a cluster": -0.62}, {"member": "H₂O", "r²SCAN+rVV10": -0.53, "CCSD(T) on a cluster": -0.44, "HSE06-D3(BJ)": -0.5, "rev-vdW-DF2": -0.51, "RPBE": -0.13, "ωB97M-V on a cluster": -0.45}], "agreement": {"margin": 0.03, "all methods but CCSD(T) on a cluster and RPBE and ωB97M-V on a cluster": {"on_each_member's_sign": {"agree": 2, "disagree": 0}, "on_each_pair's_order": {"agree": 1, "disagree": 0}}, "all methods": {"on_each_member's_sign": {"agree": 2, "disagree": 0}, "on_each_pair's_order": {"agree": 1, "disagree": 0}}, "HSE06-D3(BJ) against r²SCAN+rVV10": {"on_each_member's_sign": {"agree": 2, "disagree": 0}, "on_each_pair's_order": {"agree": 1, "disagree": 0}, "mean_difference": 0.035, "mean_absolute_difference_as_percent_of_the_mean_size": 5.7, "mean_absolute_difference_in_changes_between_members_as_percent_of_their_mean_size": 6.2}, "rev-vdW-DF2 against r²SCAN+rVV10": {"on_each_member's_sign": {"agree": 2, "disagree": 0}, "on_each_pair's_order": {"agree": 1, "disagree": 0}, "mean_difference": 0.04, "mean_absolute_difference_as_percent_of_the_mean_size": 6.6, "mean_absolute_difference_in_changes_between_members_as_percent_of_their_mean_size": 25.0}, "CCSD(T) on a cluster against r²SCAN+rVV10": {"on_each_member's_sign": {"agree": 2, "disagree": 0}, "on_each_pair's_order": {"agree": 1, "disagree": 0}, "mean_difference": 0.1, "mean_absolute_difference_as_percent_of_the_mean_size": 16.4, "mean_absolute_difference_in_changes_between_members_as_percent_of_their_mean_size": 12.5}, "RPBE against r²SCAN+rVV10": {"on_each_member's_sign": {"agree": 2, "disagree": 0}, "on_each_pair's_order": {"agree": 1, "disagree": 0}, "mean_difference": 0.415, "mean_absolute_difference_as_percent_of_the_mean_size": 68.0, "mean_absolute_difference_in_changes_between_members_as_percent_of_their_mean_size": 18.7}, "ωB97M-V on a cluster against r²SCAN+rVV10": {"on_each_member's_sign": {"agree": 2, "disagree": 0}, "on_each_pair's_order": {"agree": 1, "disagree": 0}, "mean_difference": 0.075, "mean_absolute_difference_as_percent_of_the_mean_size": 12.3, "mean_absolute_difference_in_changes_between_members_as_percent_of_their_mean_size": 6.3}}}, {"quantity": "the reaction energy, in eV", "methods_and_checks": ["Plane-wave PAW DFT on slabs in VASP 6.6.1, with no zero-point terms. A learned potential proposed the structures, r²SCAN+rVV10 converged them, and any other method is a single point on those. Where 17 saddles from the same search were set against experiments, mostly for small molecules on silicon and metals, r²SCAN+rVV10's energy from the gas was off by 0.38 eV on average (70% of their mean size), and too low in 16. Against seven measured activation energies of eliminations from silanes, halodisilanes and germanes in the gas, r²SCAN+rVV10 with zero-point terms was off by 0.18 eV on average (8%), and missed our mark on the changes between like reactions (0.28 eV off, or about 100% of their mean size). On those molecules ωB97M-V (7%) and CCSD(T) (5%) met our marks. The highest step of one atom's removal didn't predict the measured activation energies of eight whole etches of Si and SiO₂, and missed our mark. Three of those, all by halogens or their atoms, had a stage for which no path to a stable product was found, and the other five were off by 0.8 eV on average (about 80%). These checks, and any counts of repeated searches, are from calculations in our DFT code, another code. The quickest 26 of 28 steps that were searched afresh in both codes had the same sort of outcome, though in one a search found only a part of the path. Their r²SCAN+rVV10 barriers and other energies differed by a mean 0.018 eV (under 2%), and by at most 0.05 eV but for two reaction energies (0.13 and 0.28 eV), whose searches probably found different products. The other 2 weren't compared. RPBE has no dispersion term, so can put a state that dispersion binds, as it does a large adsorbed molecule, far too high. The methods' agreement is therefore also counted without it. A value “on a cluster” is a hybrid's on the slab, corrected to the named method on a cluster that is cut from it, and so isn't independent of that hybrid's."], "members": [{"member": "HF", "r²SCAN+rVV10": -0.42, "CCSD(T) on a cluster": -0.25, "HSE06-D3(BJ)": -0.23, "rev-vdW-DF2": -0.44, "RPBE": -0.34, "ωB97M-V on a cluster": -0.32}, {"member": "H₂O", "r²SCAN+rVV10": -0.05, "CCSD(T) on a cluster": 0.05, "HSE06-D3(BJ)": 0.09, "rev-vdW-DF2": -0.1, "RPBE": 0.1, "ωB97M-V on a cluster": 0.04}], "agreement": {"margin": 0.03, "all methods but CCSD(T) on a cluster and RPBE and ωB97M-V on a cluster": {"on_each_member's_sign": {"agree": 1, "disagree": 1}, "on_each_pair's_order": {"agree": 1, "disagree": 0}}, "all methods": {"on_each_member's_sign": {"agree": 1, "disagree": 1}, "on_each_pair's_order": {"agree": 1, "disagree": 0}}, "HSE06-D3(BJ) against r²SCAN+rVV10": {"on_each_member's_sign": {"agree": 1, "disagree": 1}, "on_each_pair's_order": {"agree": 1, "disagree": 0}, "mean_difference": 0.165, "mean_absolute_difference_as_percent_of_the_mean_size": 70.2, "mean_absolute_difference_in_changes_between_members_as_percent_of_their_mean_size": 13.5}, "rev-vdW-DF2 against r²SCAN+rVV10": {"on_each_member's_sign": {"agree": 2, "disagree": 0}, "on_each_pair's_order": {"agree": 1, "disagree": 0}, "mean_difference": -0.035, "mean_absolute_difference_as_percent_of_the_mean_size": 14.9, "mean_absolute_difference_in_changes_between_members_as_percent_of_their_mean_size": 8.1}, "CCSD(T) on a cluster against r²SCAN+rVV10": {"on_each_member's_sign": {"agree": 1, "disagree": 1}, "on_each_pair's_order": {"agree": 1, "disagree": 0}, "mean_difference": 0.135, "mean_absolute_difference_as_percent_of_the_mean_size": 57.4, "mean_absolute_difference_in_changes_between_members_as_percent_of_their_mean_size": 18.9}, "RPBE against r²SCAN+rVV10": {"on_each_member's_sign": {"agree": 1, "disagree": 1}, "on_each_pair's_order": {"agree": 1, "disagree": 0}, "mean_difference": 0.115, "mean_absolute_difference_as_percent_of_the_mean_size": 48.9, "mean_absolute_difference_in_changes_between_members_as_percent_of_their_mean_size": 18.9}, "ωB97M-V on a cluster against r²SCAN+rVV10": {"on_each_member's_sign": {"agree": 1, "disagree": 1}, "on_each_pair's_order": {"agree": 1, "disagree": 0}, "mean_difference": 0.095, "mean_absolute_difference_as_percent_of_the_mean_size": 40.4, "mean_absolute_difference_in_changes_between_members_as_percent_of_their_mean_size": 2.7}}}]}